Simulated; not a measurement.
{"formula": "RuSiON5H12F7", "space_group": "Pc", "property": "spin–orbit splittings at the band edges", "method": {"name": "r²SCAN with spin–orbit coupling", "program": "dft", "known_error": "In our tests on 11 semiconductors with no atom heavier than tellurium, r²SCAN's split-off energies were typically 5% under the measured ones (in Carrier and Wei, arXiv:cond-mat/0403409), while its gaps are usually too narrow, and its spin splittings have had only one test against measurement (Sakano et al., arXiv:1205.3005)."}, "notes": ["The bands, and so the gap, were made self-consistent with spin–orbit coupling, with no atom moved.", "Coordinates of k are in the reciprocal axes of the conventional cell.", "The remaining notes are on the crystal's structure and ground state.", "In a crystal of molecules, the gap in r²SCAN+rVV10 was typically 35 to 45% narrower than by G₀W₀ in our tests."], "structure": {"cell": {"a": 6.684, "b": 7.373, "c": 10.264, "beta": 111.35}, "sites": [["Ru", "2a", 0.0013, 0.1696, -0.0022], ["Si", "2a", 0.4761, 0.3389, 0.4868], ["O", "2a", 0.156, 0.2309, 0.7758], ["N", "2a", 0.022, 0.4371, 0.071], ["N", "2a", 0.0866, 0.2119, 0.8619], ["N", "2a", 0.3212, 0.1294, 0.1361], ["N", "2a", 0.6716, 0.2034, 0.8859], ["N", "2a", 0.9586, 0.1087, 0.4516], ["H", "2a", 0.0358, 0.4295, 0.1732], ["H", "2a", 0.0986, 0.1789, 0.4964], ["H", "2a", 0.1536, 0.5061, 0.0699], ["H", "2a", 0.3227, 0.1123, 0.2352], ["H", "2a", 0.3883, 0.0185, 0.1088], ["H", "2a", 0.4155, 0.2393, 0.1384], ["H", "2a", 0.5927, 0.087, 0.8918], ["H", "2a", 0.6102, 0.3038, 0.9291], ["H", "2a", 0.6364, 0.2362, 0.7834], ["H", "2a", 0.8517, 0.1579, 0.493], ["H", "2a", 0.8893, 0.5123, 0.0178], ["H", "2a", 0.9049, 0.1359, 0.3469], ["F", "2a", 0.2314, 0.3829, 0.3663], ["F", "2a", 0.3581, 0.2868, 0.6037], ["F", "2a", 0.4467, 0.1141, 0.4357], ["F", "2a", 0.5006, 0.4419, 0.0403], ["F", "2a", 0.5978, 0.385, 0.3736], ["F", "2a", 0.7169, 0.2874, 0.6112], ["F", "2a", 0.9157, 0.1123, 0.1542]], "relaxed_in": "r²SCAN+rVV10", "starting_structure": "a measured one from the Crystallography Open Database"}, "values": {"r²SCAN_gap_without_the_coupling_eV": 3.22, "r²SCAN_gap_with_the_coupling_eV": 3.19, "valence_top_at": "zone-boundary point k = (0.5, 0, 0)", "conduction_bottom_at": "near k = (0, 0.25, 0)", "valence_spin_splitting_meV": 0, "valence_spin_splitting_coefficient_α_eV_Å": "under 0.05", "conduction_spin_splitting_meV": 8}, "ground_state": {"method": "r²SCAN+rVV10", "program": "dft", "energy_above_hull_meV_per_atom": 44, "magnetic_order": "none"}, "notes_on_the_results": {"notes": ["Without the coupling, neither edge is a threefold level that lies clear of the other bands, so no split-off energy is given.", "Spins at the valence edge: the band's two branches lie within 1 meV of each other. Near the zone-boundary point k = (0.5, 0, 0) they have no splitting that is linear in k, or one with a coefficient under 0.05 eV Å. The fit gives about 0.006, which is too small to be resolved here.", "Spins at the conduction edge: the band's two branches lie 8.3 meV apart. The edge is a valley away from the k-points at which time reversal makes them meet, so it has no linear coefficient."]}, "run_times": {"this_property": ["r²SCAN single point, 2 runs (54 atoms): 7 s (24 k-points) and 47 s (90 k-points) on 16 vCPUs.", "r²SCAN single point with band energies, 2 runs (54 atoms, 24 k-points): 16 s (bands at 25 k-points) and 57 s (bands at 76 k-points) on 16 vCPUs.", "r²SCAN+SOC single point with band energies (54 atoms, 24 k-points, with a search for the band edges over many further k-points): 81 s on 16 vCPUs (AMD EPYC).", "Together these used 55 vCPU-minutes."]}}